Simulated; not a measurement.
{"formula": "GaRhMoO6", "space_group": "P4_2nm", "property": "spin–orbit splittings at the band edges", "method": {"name": "r²SCAN with spin–orbit coupling", "program": "dft", "known_error": "In our tests on 11 semiconductors with no atom heavier than tellurium, r²SCAN's split-off energies were typically 5% under the measured ones (in Carrier and Wei, arXiv:cond-mat/0403409), while its gaps are usually too narrow, and its spin splittings have had only one test against measurement (Sakano et al., arXiv:1205.3005)."}, "notes": ["The bands, and so the gap, were made self-consistent with spin–orbit coupling, with no atom moved.", "Coordinates of k are in the reciprocal axes of the conventional cell."], "caution": "Some of these results are doubtful; see the notes after them.", "values": {"r²SCAN_gap_without_the_coupling_eV": 0.41, "r²SCAN_gap_with_the_coupling_eV": 0.38, "valence_top_at": "near k = (0.36, 0.36, 0.5)", "conduction_bottom_at": "near k = (0.49, 0.49, 0.5)", "valence_spin_splitting_meV": 67, "conduction_spin_splitting_meV": 5, "conduction_spin_splitting_coefficient_α_eV_Å": 0.11}, "structure": {"cell": {"a": 4.612, "c": 8.906}, "sites": [["Ga", "2a", 0, 0, 0], ["Rh", "2a", 0, 0, 0.3326], ["Mo", "2a", 0, 0, 0.6619], ["O", "4c", 0.1915, 0.1915, 0.8259], ["O", "4c", 0.1996, 0.1996, 0.1626], ["O", "4c", 0.2024, 0.2024, 0.5092]], "relaxed_in": "r²SCAN", "starting_structure": "a calculated one from the Alexandria database"}, "ground_state": {"method": "r²SCAN", "program": "dft", "energy_above_hull_meV_per_atom": 43, "magnetic_order": "none"}, "notes_on_the_results": {"notes": ["r²SCAN's gap with the coupling, 0.38 eV, is well under HSE06's with spin–orbit coupling, 1.48, which can make the spin splittings many times too large.", "Without the coupling, neither edge is a threefold level that lies clear of the other bands, so no split-off energy is given.", "Spins at the valence edge: the band's two branches lie 67 meV apart. The edge is a valley away from the k-points at which time reversal makes them meet, so it has no linear coefficient. Of such points the band comes nearest to the edge at A, 27 meV lower, near which its branches part by 2αk, with α of 0.13 eV Å across [0 0 1] and next to nothing along it.", "Spins at the conduction edge: the band's two branches lie 4.7 meV apart. The edge lies 0.021 Å⁻¹ from A, where time reversal makes them meet, and 1.0 meV lower than the band there. Near A they part by 2αk, with a linear coefficient α of 0.11 eV Å across [0 0 1] and next to nothing along it. The spins circle round the point at right angles to k, in Rashba's pattern. Their component along any one axis makes up at most 50% of their squared length, with each direction of k weighted by its splitting squared. Rashba's pattern makes up 100% of the spins' squared length, with the same weights.", "The remaining notes are on the crystal's structure and ground state.", "In r²SCAN, a gap as narrow as this crystal's is often half the real one, or less."]}, "run_times": {"this_property": ["r²SCAN+SOC single point with band energies (18 atoms, 72 k-points, with a search for the band edges over many further k-points): 48 s on 16 vCPUs (AMD EPYC)."]}}